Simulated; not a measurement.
{"formula": "Rb2AgPS4", "space_group": "P-1", "property": "Seebeck coefficient against doping and temperature", "of": {"carriers": "electrons"}, "method": {"name": "Boltzmann equation at a constant relaxation time, on HSE06's bands with spin–orbit coupling, as our own script fitted them to its levels and r²SCAN's", "program": "The DFT code and BoltzTraP2 26.3.1", "known_error": "In our only tests with gaps over 1 eV in r²SCAN, on three oxides and TiCoSb, whose gaps reach 2.2 eV, it fell short of all 14 measured coefficients, typically by a third. Our checks add no k-points between the lines that a note describes, so a value can occasionally be off by several times what they show, above all where many bands cross near an edge, as in a supercell."}, "notes": ["Each mass is that of one parabolic band with as many electrons and the same conductivity or Seebeck coefficient.", "The values without an axis are for grains of all orientations side by side. In so low a symmetry the axes are the conductivity's principal ones, which are found anew at each doping and temperature.", "While one sign of carrier conducts, the coefficient depends on how the relaxation time changes with energy, and not on its length. The second set of values has scattering in proportion to the density of states, which in doped crystals missed measurements by more, nearly always falling short, and sometimes had the wrong sign.", "The highest power factor is sought among the dopings of 10¹⁷ to 10²¹ per cm³ that give the coefficient the carriers' own sign, and leave the Fermi level within 0.5 eV of the gap.", "Doping only moves the Fermi level in the static crystal's bands, which is crude at 10²¹ per cm³. Phonon drag and polarons are left out, and whether the crystal can be so doped or so heated isn't calculated.", "The remaining notes are on the crystal's structure and ground state.", "r²SCAN+rVV10 puts Cu's and Ag's filled d levels too high, so such a compound's gap is typically 0.6 to 1.1 eV too narrow, and can close."], "values": {"net_doping_per_cm3": [1e+18, 1e+19, 1e+20, 1e+21], "seebeck_coefficient_microvolt_per_K": {"300 K": [-533, -341, -174, -44], "600 K": [-645, -448, -256, -91], "900 K": [-697, -499, -303, -122]}, "seebeck_coefficient_with_scattering_by_density_of_states_microvolt_per_K": {"300 K": [-404, -214, -78, -34], "600 K": [-549, -353, -176, -61], "900 K": [-626, -429, -240, -90]}, "seebeck_coefficient_by_axis_microvolt_per_K": {"best conducting": {"300 K": [-558, -365, -193, -48], "600 K": [-663, -465, -271, -94], "900 K": [-708, -510, -313, -126]}, "second": {"300 K": [-494, -301, -130, null], "600 K": [-582, -384, -189, -112], "900 K": [-627, -429, -232, -138]}, "third": {"300 K": [-486, -294, -132, null], "600 K": [-611, -414, -228, -14], "900 K": [-685, -487, -295, -55]}}, "conductivity_over_relaxation_time_1e18_per_ohm_m_s": {"300 K": [0.035, 0.34, 3.0, 19], "600 K": [0.026, 0.26, 2.4, 19], "900 K": [0.022, 0.21, 2.1, 17]}, "conductivity_over_relaxation_time_by_axis_1e18_per_ohm_m_s": {"best conducting": {"300 K": [0.066, 0.65, 6.3, 51], "600 K": [0.058, 0.57, 5.6, 48], "900 K": [0.052, 0.52, 5.1, 45]}, "second": {"300 K": [0.025, 0.24, 1.8, 3.7], "600 K": [0.012, 0.12, 1.0, 4.2], "900 K": [0.0073, 0.072, 0.66, 4.3]}, "third": {"300 K": [0.015, 0.14, 1.0, 3.4], "600 K": [0.0076, 0.075, 0.67, 3.4], "900 K": [0.0057, 0.057, 0.54, 3.1]}}, "fermi_level_above_the_conduction_band_bottom_eV": {"300 K": [-0.08, -0.02, 0.05, 0.19], "600 K": [-0.25, -0.13, 0.0, 0.18], "900 K": [-0.44, -0.26, -0.07, 0.16]}, "conductivity_mass_in_electron_masses": {"300 K": [0.8, 0.82, 0.93, 1.4], "600 K": [1.1, 1.1, 1.2, 1.5], "900 K": [1.3, 1.3, 1.3, 1.6]}, "seebeck_mass_in_electron_masses": {"300 K": [1.4, 1.4, 1.6, 1.5], "600 K": [1.6, 1.6, 1.7, 1.6], "900 K": [1.6, 1.6, 1.6, 1.5]}, "highest_power_factor_over_relaxation_time_1e10_W_per_m_K2_s": {"300 K": 9.6, "600 K": 20, "900 K": 29}, "doping_at_that_power_factor_per_cm3": {"300 K": 2e+20, "600 K": 3e+20, "900 K": 5e+20}, "seebeck_coefficient_at_that_power_factor_microvolt_per_K": {"300 K": -138, "600 K": -164, "900 K": -170}, "gap_of_these_bands_eV": 3.44}, "structure": {"cell": {"a": 6.608, "b": 6.846, "c": 10.895, "alpha": 95.13, "beta": 107.68, "gamma": 111.35}, "sites": [["Rb", "2i", 0.0587, 0.0204, 0.3102], ["Rb", "2i", 0.3487, 0.7309, 0.1023], ["Ag", "2i", 0.2845, 0.5911, 0.4147], ["P", "2i", 0.3668, 0.6441, 0.7338], ["S", "2i", 0.0732, 0.5599, 0.7841], ["S", "2i", 0.3419, 0.3689, 0.6233], ["S", "2i", 0.3439, 0.2305, 0.0989], ["S", "2i", 0.374, 0.8687, 0.62]], "relaxed_in": "r²SCAN+rVV10", "starting_structure": "a calculated one from the Materials Project"}, "ground_state": {"method": "r²SCAN+rVV10", "program": "dft", "energy_above_hull_meV_per_atom": 0, "magnetic_order": "none"}, "notes_on_the_results": {"notes": ["The bands are r²SCAN's, corrected by a fit to HSE06's own levels at 37 k-points. Near the edges the fit misses a point that is left out of it by about 3 meV, on average.", "The bands have a gap of 3.44 eV, against a gap of 2.71 eV in r²SCAN with spin–orbit coupling.", "Within 0.3 eV of their bottom, the conduction bands have minima at Γ (one valley), at the zone-boundary point k = (0.5, 0, 0) (one valley, 0.04 eV higher) and at a point near k = (−0.24, 0.02, 0.25) (2 valleys, 0.22 eV higher). Here k is in the reciprocal axes of the conventional cell. Valleys with a barrier of under 15 meV between them count as one. Where two bands cross, the interpolation can make the crossing look like a valley.", "The sums count the calculated bands' states within 1.2 eV of the band edges, with BoltzTraP2's limit on the Fermi function's argument (fd._FD_XMAX) set to 60. For the second set, our script finds the mean squared velocity at each energy in bins of 0.005 meV, on up to eight randomly shifted k-meshes.", "BoltzTraP2 interpolated the bands from 681 k-points that symmetry leaves distinct, and misses further points near the edges by about 1 meV. The crystal's lattice planes lie up to 10.1 Å apart, so each k-point near a band edge was put on a line of 12 across the zone, at right angles to those planes. As a check, the sums were repeated with lines of half as many, and with a Fourier series that is smoother from one line to the next, each time with other random shifts. That changes the given tables of Seebeck coefficients and conductivities by 4% or less, with a coefficient's size taken as at least 86 μV/K and at most 500. Any that it changes by over 5%, or doesn't give, is null, as is an axis's coefficient wherever its conductivity is. So is any mass or power factor that rests on one, or itself changes by over 10%, or whose best doping isn't settled."]}, "run_times": {"this_property": ["r²SCAN single point (16 atoms, 24 k-points): 20 s on 4 vCPUs (AMD EPYC).", "r²SCAN single point (16 atoms, 90 k-points): 12 s on 16 vCPUs (AMD EPYC).", "r²SCAN single point with band energies, 2 runs (16 atoms, 24 k-points): 9 s (bands at 52 k-points) and 20 s (bands at 107 k-points) on 16 vCPUs (AMD EPYC).", "r²SCAN single point with band energies (16 atoms, 24 k-points, bands at 15 k-points): 41 s on 4 vCPUs (AMD EPYC).", "r²SCAN+SOC single point with band energies, 6 runs (16 atoms, 24 k-points): from 23 s (bands at 7 k-points) to 2.3 min (bands at 98 k-points) on 16 vCPUs (Intel Xeon), summing to 7.0 min.", "Gaussian-process model of a hybrid's correction to the bands, 3 runs: 1 to 2 s each on 4 vCPUs (AMD EPYC), summing to 5 s.", "HSE06+SOC single point with band energies, 2 runs (16 atoms, 12 k-points, light settings): 1.9 min (bands at 12 k-points) and 2.4 min (bands at 18 k-points) on 32 vCPUs (Intel Xeon).", "r²SCAN+SOC single point with band energies, 4 runs (16 atoms, 24 k-points): from 49 s (bands at 93 k-points) to 2.1 min (bands at 94 k-points) on 16 vCPUs (Intel Xeon), summing to 5.6 min.", "BoltzTraP2, band interpolation and Boltzmann transport, 3 runs (16 atoms, 14 bands): from 15 s (456 irreducible k-points) to 23 s (681 irreducible k-points) on 4 vCPUs (Intel Xeon), summing to 59 s.", "BoltzTraP2, band interpolation and search for valleys (16 atoms, 14 bands, 312 irreducible k-points): 4 s on 4 vCPUs (Intel Xeon).", "Together these used 6.0 vCPU-hours."]}}